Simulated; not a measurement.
{"formula": "La2Pd4SnP3", "space_group": "P-4m2", "property": "plasma frequency and Fermi velocity", "method": {"name": "r²SCAN", "program": "The DFT code and BoltzTraP2 26.3.1", "known_error": "In our tests on 28 metals, its plasma frequencies missed the measured ones by 13% in the median and were mostly too high, most of all in the magnets Fe and FeSn, at 1.7 and 2.6 times the measured."}, "notes": ["BoltzTraP2 interpolated the bands from 276 irreducible k-points. The sums over the Fermi surface are at 300 K, without spin–orbit coupling. The plasma frequency is Drude's, unscreened. All electrons are taken to have one mean free path λ, which isn't calculated. Correlations that make electrons heavier are left out."], "structure": {"cell": {"a": 4.226, "c": 10.698}, "sites": [["La", "2g", 0, 0.5, 0.2313], ["Pd", "1a", 0, 0, 0], ["Pd", "1b", 0.5, 0.5, 0], ["Pd", "2g", 0, 0.5, 0.6501], ["Sn", "1c", 0.5, 0.5, 0.5], ["P", "1d", 0, 0, 0.5], ["P", "2g", 0, 0.5, 0.8721]], "relaxed_in": "r²SCAN", "starting_structure": "a calculated one from the Alexandria database"}, "values": {"plasma_frequency_eV": 2.95, "rms_fermi_velocity_1e5_m_per_s": 4.07, "resistivity_times_mean_free_path_1e-16_ohm_m2": 24.6, "lowest_plasma_frequency_eV": 1.69, "highest_plasma_frequency_eV": 3.41, "resistivity_times_mean_free_path_along_best_axis_1e-16_ohm_m2": 18.9, "resistivity_times_mean_free_path_along_worst_axis_1e-16_ohm_m2": 60.7}, "ground_state": {"method": "r²SCAN", "program": "dft", "energy_above_hull_meV_per_atom": 111, "magnetic_order": "none"}, "notes_on_the_results": {"notes": ["The plasma frequency is 3.41 eV in the ab plane and 1.69 along c, with a root mean square of 2.95. On their own k-mesh, these sums have 0.38 states per eV and atom at the Fermi level.", "The resistivity times λ is 18.9 × 10⁻¹⁶ Ω m² in the ab plane and 60.7 along c, with a harmonic mean of 24.6."]}, "run_times": {"this_property": ["r²SCAN single point with band energies (10 atoms, 256 k-points, bands at 50 k-points): 23 s on 4 vCPUs (AMD EPYC).", "r²SCAN single point with band energies, 4 runs (10 atoms, 256 k-points): from 14 s (bands at 115 k-points) to 33 s (bands at 320 k-points) on 16 vCPUs (AMD EPYC), summing to 86 s.", "BoltzTraP2, band interpolation and Boltzmann transport, 3 runs (10 atoms, 5 bands): from 3 s (50 irreducible k-points) to 4 s (115 irreducible k-points) on 4 vCPUs (AMD EPYC), summing to 10 s.", "Together these used 25 vCPU-minutes."]}}